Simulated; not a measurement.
{"formula": "LiTb2CuO2Se2", "space_group": "P-4m2", "property": "electric field gradients and quadrupole couplings", "method": {"name": "r²SCAN", "program": "our DFT code", "known_error": "In our tests on 74 crystals, 83 quadrupole couplings of various elements lay typically 10% from the measured ones, and within 25% four times in five, though small ones can be far off."}, "notes": ["The gradients are for atoms at rest. Vzz is the tensor's principal value of largest size. A coupling is the size of eQVzz/h, for the isotope's tabulated quadrupole moment Q (Stone, IAEA, INDC(NDS)-0833, 2021). A site's number counts its element's sites in the structure's order.", "Any hyperfine field from the 4f moments of Tb is left out.", "The remaining notes are on the crystal's structure and ground state.", "Tb is calculated as trivalent, with its 4f electrons held in the core, so their moment and levels are left out. Its PAW file is pslibrary's, regenerated with an added f projector that was set by agreement with VASP.", "Tb's filled 4f level can really lie above the anions' bands, and narrow the gap greatly.", "r²SCAN puts Cu's and Ag's filled d levels too high, so such a compound's gap is typically 0.6 to 1.1 eV too narrow, and can close."], "caution": "Some of these results are doubtful; see the notes after them.", "values": {"sites": {"Li": {"Vzz_1e21_V_per_m2": -0.006, "asymmetry": 0.0, "isotope": "7Li", "quadrupole_coupling_size_MHz": 0.0055, "highest_NQR_line_MHz": 0.0028}, "Tb": {"Vzz_1e21_V_per_m2": null}, "Cu": {"Vzz_1e21_V_per_m2": -0.76, "asymmetry": 0.0, "Vzz_axis": "along c", "isotope": "63Cu", "quadrupole_coupling_size_MHz": 4.03, "highest_NQR_line_MHz": 2.02}, "O1": {"Vzz_1e21_V_per_m2": 0.86, "asymmetry": 0.0, "isotope": "17O", "quadrupole_coupling_size_MHz": 0.531, "highest_NQR_line_MHz": 0.159}, "O2": {"Vzz_1e21_V_per_m2": 0.54, "asymmetry": 0.0, "isotope": "17O", "quadrupole_coupling_size_MHz": 0.337, "highest_NQR_line_MHz": 0.101}, "Se": {"Vzz_1e21_V_per_m2": 7.63, "asymmetry": 0.85}}}, "structure": {"cell": {"a": 3.9, "c": 8.727}, "sites": [["Li", "1a", 0, 0, 0], ["Tb", "2g", 0, 0.5, 0.3717], ["Cu", "1b", 0.5, 0.5, 0], ["O", "1c", 0.5, 0.5, 0.5], ["O", "1d", 0, 0, 0.5], ["Se", "2g", 0, 0.5, 0.8226]], "relaxed_in": "r²SCAN", "starting_structure": "a calculated one from the Open Quantum Materials Database"}, "ground_state": {"method": "r²SCAN", "program": "our DFT code", "energy_above_hull_meV_per_atom": 4, "magnetic_order_without_4f_moments": "none"}, "notes_on_the_results": {"notes": ["In 10²¹ V/m², Vzz comes out as +15.1 (asymmetry 0.10) at Tb. That isn't given as a value, since the 4f electrons are frozen as a round shell, which leaves out their own gradient.", "By Löwdin's projections, Cu's d orbitals hold 9.86 electrons, and dxy + dx²−y² − (dxz + dyz)/2 − dz² is +0.01, with z along the axis of Vzz. These counts move charge from anions to cations, so they compare only between sites with like neighbours, and to about 0.03 electron. A positive imbalance makes Vzz more positive, but uneven p orbitals, which aren't counted, often outweigh it.", "Where the asymmetry is near 1, Vzz's sign and axis say little."]}, "run_times": {"this_property": ["Our DFT code, r²SCAN single point with electric field gradients (8 atoms, 294 k-points): 20 s on 4 vCPUs (Intel Xeon).", "Our DFT code, r²SCAN single point (8 atoms, 294 k-points): 26 s on 4 vCPUs (Intel Xeon).", "Together these used 3.1 vCPU-minutes."]}}